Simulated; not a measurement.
{"formula": "KBiS2", "space_group": "R-3m", "property": "point defect", "of": {"defect": "S on Bi's site"}, "method": {"name": "HSE06 supercell at one k-point, with the atoms held where r²SCAN+rVV10 left them after a search in PBEsol, and corrected for its size", "program": "VASP 6.6.1, with our DFT code for the band gap and the permittivities, and pydefect 0.10.1 for the correction"}, "notes": ["Charges from +1 to −1 were calculated, in a supercell of 48 atoms whose images lie 11.3 Å apart. There, at one mean-value k-point, away from Γ, VASP relaxed 13 defect structures with PBEsol, and then, with r²SCAN+rVV10, the best at each charge that the defect held. A relaxation stops, often at its first step in the second functional, once it is predicted to gain under 4 meV more in the first or 8 meV in the second, and that gain is counted. One that runs out of steps may have up to 50 meV left. The size correction (after Kumagai and Oba) uses a static permittivity of 8 to 60 by axis.", "Only the nearest neighbours are listed, so longer bonds may be left out.", "The remaining notes are on the crystal's structure and ground state.", "Without spin–orbit coupling, the gap in r²SCAN+rVV10 of a compound of Pb, Bi or Po can be far wider than the real one, as it is in PbTe and Bi₂Te₃.", "With spin–orbit coupling a gap in r²SCAN+rVV10 is usually too narrow, so it needn't be nearer the real one than the gap without."], "caution": "The crystal's structure or ground state is in some doubt; see the notes after the results.", "values": {"host_band_gap_eV": 2.14, "stable_charges": [1, -1], "transition_levels": [{"charges": "+1/-1", "above_valence_band_eV": 1.23, "below_conduction_band_eV": 0.91}]}, "structure": {"cell": {"a": 4.105, "c": 22.032}, "sites": [["K", "3a", 0, 0, 0], ["Bi", "3b", 0, 0, 0.5], ["S", "6c", 0, 0, 0.2382]], "relaxed_in": "r²SCAN+rVV10", "starting_structure": "a measured one from the Crystallography Open Database"}, "ground_state": {"method": "r²SCAN+rVV10", "program": "our DFT code", "energy_above_hull_meV_per_atom": 0, "magnetic_order": "none"}, "notes_on_the_results": {"notes": ["VASP then ran HSE06 on three of the defect's structures and on the perfect cell, with the atoms held. Those are the states that were stable in r²SCAN or might become so, and the hybrid hasn't tested any other charge. The valence-band top is the perfect cell's highest level, moved by r²SCAN's step from its k-point to the true top, and the gap of 2.1 eV is HSE06's by our DFT code. These values leave out spin–orbit coupling, which narrows the ground state's gap by 0.55 eV.", "As the Fermi level rises through the gap, the defect's charge goes from +1 to −1. (+1/−1) lies 1.23 eV above the valence-band top and 0.91 eV below the conduction-band bottom. It takes more than one electron at once (negative U), and there the charge 0 lies 0.21 eV higher.", "Counting from the valence-band top, the study from r²SCAN+rVV10's energies, in the same gap, has (+1/−1) at 1.11 eV.", "At a charge of +1, it has 3 S at 2.09 Å, where Bi had 6 S at 2.85 Å (of which 3 S are now 3.38 Å away), and lies 0.6 Å off the site. At a charge of −1, it has 2 S at 2.09 Å, where Bi had 6 S at 2.85 Å (of which 4 S are now 3.12 to 3.86 Å away), and lies 1.2 Å off the site.", "The remaining notes are on the crystal's structure and ground state.", "Learned potentials relaxed some other structures of this formula and put them higher, and DFT didn't calculate them, so one may still be lower."], "on_the_method": {"known_error": "This sort of defect wasn't checked systematically, but donors' levels deeper than 0.1 eV were 0.3 eV from measured ones on average, and anion vacancies' 0.5 eV."}}, "run_times": {"this_property": ["Our DFT code, r²SCAN single point, 2 runs (4 atoms): 4 s (100 k-points) and 6 s (392 k-points) on 4 vCPUs (AMD EPYC).", "Our DFT code, r²SCAN single point with band energies, 4 runs (4 atoms, 100 k-points): from 4 s (bands at 15 k-points) to 7 s (bands at 69 k-points) on 4 vCPUs (AMD EPYC), summing to 22 s.", "Our DFT code, HSE06 single point with band energies (4 atoms, 100 k-points, bands at 5 k-points): 34 s on 16 vCPUs (AMD EPYC).", "Our DFT code, r²SCAN single point with band energies (4 atoms, 196 k-points, bands at 4 k-points): 7 s on 4 vCPUs (AMD EPYC).", "Our DFT code, r²SCAN DFPT Γ-point phonons, permittivity and Born charges with their ground state (4 atoms, 196 k-points, further k-points of its own for the field's response): 22 s on 4 vCPUs (AMD EPYC).", "Our DFT code, r²SCAN DFPT Γ-point phonons with their ground state (4 atoms, 578 k-points): 13 s on 16 vCPUs (AMD EPYC).", "pydefect, finite-size charge corrections, 13 runs: 2 to 3 s each on 4 vCPUs, summing to 32 s.", "Its runs, timed or not, include those on the perfect crystal, and the semilocal search for the defect's structures."]}}